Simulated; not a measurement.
{"formula": "MgZnO2", "space_group": "P3m1", "property": "surface energy and band edges", "of": {"face": "(1 1 -2 0)", "termination": "MgZnO2, with MgZnO2 at 1.54 Å beneath it as cut"}, "method": {"name": "r²SCAN on a slab, with HSE06 for the band edges that are marked so", "program": "dft", "known_error": "In our tests on ten faces, ionisation energies were on average 0.4 eV off in HSE06 and 0.8 in r²SCAN, and up to 1.1 and 1.7 too low (MgO), and seven faces' affinities 0.3 and 0.4 eV off on average, and up to 0.9 and 1.2; the surface energy is untested."}, "notes": ["The cut breaks 14.5 Mg–O (1.98 to 2.30 Å) and 7.2 Zn–O (2.04 Å) bonds per nm², for the two new faces together.", "The slab is bare and stoichiometric. A learned potential (PET-OMat) chose its cut and starting positions, from which r²SCAN relaxed it, with its middle held. A reconstruction may have been missed.", "The remaining notes are on the crystal's structure and ground state.", "The gap of an oxide of Zn, Cd, In or tetravalent Sn in r²SCAN is often half the real one."], "caution": "Some of these results are doubtful; see the notes after them.", "values": {"surface_energy_J_per_m2": 1.28, "ionisation_energy_eV": 5.6, "electron_affinity_eV": 3.11, "ionisation_energy_hse06_eV": 6.3, "electron_affinity_hse06_eV": 2.71, "gap_at_face_eV": 2.49, "tensile_surface_stress_averaged_over_directions_N_per_m": 1.3, "outer_atoms_move_out_from_slab_middle_A": {"Mg": -0.2, "Zn": -0.01, "O": {"least": -0.15, "greatest": 0.11}}}, "structure": {"cell": {"a": 3.092, "c": 5.162}, "sites": [["Mg", "1a", 0, 0, 0], ["Zn", "1b", "1/3", "2/3", 0.4734], ["O", "1b", "1/3", "2/3", 0.834], ["O", "1c", "2/3", "1/3", 0.2823]], "relaxed_in": "r²SCAN", "starting_structure": "a calculated one from the Alexandria database", "slab": {"atoms": 44, "thickness_A": 17.0, "surface_cell": {"a": 5.16, "b": 5.35, "gamma": 90.0}}}, "ground_state": {"method": "r²SCAN", "program": "dft", "energy_above_hull_meV_per_atom": 89, "magnetic_order": "none"}, "notes_on_the_results": {"notes": ["The surface stress isn't converged with thickness: a thinner slab gives 1.5 N/m.", "The remaining notes are on the crystal's structure and ground state.", "Another structure of this formula, one from the Materials Project in space group R-3m, lies 39 meV per atom below the crystal."]}, "run_times": {"this_property": ["The learned potential PET-OMat, first guess at the structure, which DFT may not use (4 atoms): 11 s on 4 vCPUs (AMD EPYC).", "The learned potential PET-OMat, screening and relaxations of candidate slabs, 5 runs (at most 128 atoms): from 32 s (1 face) to 4.2 min (12 faces) on 16 vCPUs (AMD EPYC), summing to 8.4 min.", "r²SCAN single point, 10 runs: from 16 s (40 atoms, 21 k-points, cell with vacuum) to 1.9 min (40 atoms, 162 k-points, cell with vacuum) on 16 vCPUs (AMD EPYC), summing to 8.9 min.", "r²SCAN single point, 10 runs: from 4 s (4 atoms, 256 k-points) to 92 s (4 atoms, 4,536 k-points) on 4 vCPUs (AMD EPYC), summing to 5.1 min.", "r²SCAN relaxation in a fixed cell, 2 runs (12 k-points, cell with vacuum): 12 s (28 atoms, 4 steps) and 21 s (44 atoms, 5 steps) on 16 vCPUs (AMD EPYC).", "r²SCAN single point with band energies (44 atoms, 16 k-points, bands at 38 k-points, cell with vacuum): 53 s on 16 vCPUs (AMD EPYC).", "r²SCAN single point with band energies, 2 runs (4 atoms, bands at 1 k-point): 3 s (243 k-points) and 5 s (196 k-points) on 4 vCPUs (AMD EPYC).", "HSE06 single point, 2 runs: 8 s (4 atoms, 243 k-points) and 23 s (28 atoms, 9 k-points, cell with vacuum) on 16 vCPUs (AMD EPYC).", "Together these used 5.5 vCPU-hours.", "These runs were for 5 cuts of its faces together."]}}